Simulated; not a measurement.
{"formula": "NdAgAs2", "space_group": "Pnma", "property": "optical response and colour of a metal", "method": {"name": "r²SCAN", "program": "our DFT code", "known_error": "In our tests on 21 metals, its reflectance near 633 nm missed the measured one by 4 percentage points in the median, but by 19 to 28 in copper, TiN and AuAl₂, and in an earlier test by 38 in VN."}, "notes": ["The spectrum is that of independent particles, without local fields or spin–orbit coupling. The free electrons' damping isn't calculated, but taken as 0.1 eV. The transitions between bands are smeared by 0.1 eV, and their lifetimes, which would smooth peaks and dips, are left out.", "A reflectance is a flat surface's at normal incidence, and the colour is that of its mirror reflection in daylight. They and ε are means over polarisations. The film is free-standing and has that mean ε, and the sunlight is AM1.5G. The sphere is far smaller than the wavelength, and a value for a range is a mean over photon energy.", "r²SCAN puts the filled d bands of Ag too high, so any transitions from them begin too low, in a true metal by some tenths of an eV. The 4f electrons of Nd are held in the core, so every transition from or to them is missing.", "The lowest plasmon is taken as the first energy at which ε₁ rises through zero with an ε₂ under 2, or under 5 if that zero is sharp. The strongest peak of energy loss can lie far higher. Over 8 eV ε₁ often grazes zero, so the plasmon can be many eV wide, and another zero could have counted. Its energy hasn't been tested against measurement.", "The remaining notes are on the crystal's structure and ground state.", "Nd is calculated as trivalent, with its 4f electrons held in the core, so their moment and levels are left out. Its PAW file is pslibrary's, regenerated with an added f projector that was set by agreement with VASP."], "structure": {"cell": {"a": 21.362, "b": 4.027, "c": 4.076}, "sites": [["Nd", "4c", 0.115, 0.25, 0.2255], ["Ag", "4c", 0.2501, 0.25, 0.724], ["As", "4c", 0.0019, 0.25, 0.6982], ["As", "4c", 0.3383, 0.25, 0.2248]], "relaxed_in": "r²SCAN", "starting_structure": "a calculated one from the Materials Project"}, "values": {"unscreened_plasma_energy_of_free_electrons_eV": 2.3, "least_unscreened_plasma_energy_over_polarisations_eV": 0.74, "polarisation_of_plasmon_and_onset": "along b", "lowest_plasmon_eV": 14.58, "interband_onset_eV": null, "reflectance_percent": {"450 nm": 48, "550 nm": 46, "633 nm": 46, "650 nm": 46}, "permittivity_at_633_nm": {"ε1": 11, "ε2": 17}, "interband_ε2": {"0.5 eV": 10, "0.75 eV": 11, "1 eV": 11, "1.25 eV": 15, "1.5 eV": 18, "2 eV": 17, "3 eV": 14, "5 eV": 8.8}, "colour_CIELAB": {"L*": 74, "a*": 0, "b*": -1, "C*": 1}, "sunlight_absorbed_by_an_opaque_piece_percent": 54, "daylight_through_a_10_nm_film_percent": 25, "width_of_hyperbolic_range_eV": 0.07, "absorption_of_a_small_sphere_in_water_um2_per_um3": {"400 to 700 nm": 11, "700 to 1350 nm": 3.5}, "mean_interband_ε2_from_800_to_2500_nm": 13}, "ground_state": {"method": "r²SCAN", "program": "our DFT code", "energy_above_hull_meV_per_atom": 0, "magnetic_order_without_4f_moments": "none"}, "notes_on_the_results": {"notes": ["The free electrons' plasma energy is 2.30 eV (0.7 along a, 3.2 along b and 2.2 along c). The plasmon is given for light polarised along b, where the crystal conducts best. That polarisation's ε₁ first rises through zero at 0.50 eV, but with an ε₂ of 28 that is too damped to count as a plasmon. The lowest zero that is sharp, or has little loss, is the plasmon at 14.58 eV.", "Up to 8 eV, the mean ε₂ of the transitions between bands has a local peak of 19 at 2.6 eV. For light polarised along b, the ε₂ of the transitions between bands is already over 1 at 0.3 eV, the lowest energy that is looked at, so no onset is given. A clear window, in which it stays under 1 just above the plasmon, is looked for only where the plasmon lies under 5 eV.", "At 633 nm, depending on the polarisation, it reflects 44% along a, 47% along b and 48% along c, a contrast of 3 points by the unrounded values.", "The absorption of a small sphere of it in water has no strong, clear peak between 0.5 and 5 eV, but rises to 57 μm² per μm³ by 5 eV. The sphere's plasmon needs ε₁ near −3.5 and a small ε₂.", "From 0.3 eV, the lowest energy that is looked at, to 0.37 eV the crystal is hyperbolic: ε₁ is negative for one polarisation and positive for another, and in both larger in size than ε₂. The loss matters least at 0.30 eV, where ε is 15 + 4.9i along a, −68 + 46i along b and −27 + 27i along c. Its upper end is set by the negative ε₁, and just beyond it ε is −29 + 30i along b."]}, "run_times": {"this_property": ["Our DFT code, r²SCAN single point with independent-particle optics (16 atoms, 162 k-points, 241 bands, k·p interpolation between the k-points): 6.3 min on 4 vCPUs (AMD EPYC)."]}}